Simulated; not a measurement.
{"formula": "Ca2TiMoO6", "space_group": "P-1", "property": "effective masses", "method": {"name": "r²SCAN+U without spin–orbit coupling or phonons, as the bare bands' conductivity masses, averaged over each edge's carriers at 300 K", "program": "The DFT code and BoltzTraP2 26.3.1"}, "notes": ["A carrier's mass is the harmonic mean over directions.", "The distance to the next band is the least at one k-point, among the states within 0.1 eV of the edge.", "The moments are held in their order, which a real crystal may have lost at 300 K. Another order, even of nearly the same energy, can halve or double a heavy mass.", "These masses can depend strongly on the U, and with the same U two codes differed by a quarter in one of our tests. Real carriers in such a crystal may hop as small polarons, which are left out.", "The remaining notes are on the crystal's structure and ground state.", "The gap in r²SCAN+U may be too narrow, but a U on Mo or W can also open a gap in a crystal that is really a metal.", "r²SCAN+U can choose the wrong magnetic order, or give one to a crystal that really has none.", "With a U, an order of the d orbitals can distort a crystal far more than it really does."], "caution": "Some of these results are doubtful; see the notes after them.", "structure": {"cell": {"a": 5.421, "b": 5.573, "c": 7.673, "alpha": 89.89, "beta": 89.73, "gamma": 89.98}, "sites": [["Ca", "2i", 0.0143, 0.5529, 0.251], ["Ca", "2i", 0.4884, 0.0449, 0.249], ["Ti", "1a", 0, 0, 0], ["Ti", "1b", 0, 0, 0.5], ["Mo", "1e", 0.5, 0.5, 0], ["Mo", "1h", 0.5, 0.5, 0.5], ["O", "2i", 0.0863, 0.0255, 0.7496], ["O", "2i", 0.1958, 0.285, 0.4516], ["O", "2i", 0.2018, 0.2928, 0.0446], ["O", "2i", 0.2873, 0.8026, 0.0458], ["O", "2i", 0.2937, 0.7947, 0.4545], ["O", "2i", 0.4135, 0.5241, 0.7501]], "relaxed_in": "r²SCAN+U (U = 1.4 eV on Ti and 2.7 eV on Mo)", "starting_structure": "a calculated one from the Open Quantum Materials Database"}, "values": {"electron_mass_mₑ": 2.8, "electron_masses_by_direction_mₑ": {"along c": 1.5, "at 5° from [1−10]": 4.5, "at 7° from [110]": 5.3}, "electron_density_of_states_mass_mₑ": 5.3, "effective_density_of_conduction_states_at_300_K_per_cm3": 3.1e+20, "distance_to_the_next_conduction_band_of_its_spin_eV": 0.0, "hole_mass_mₑ": 4.0, "hole_masses_by_direction_mₑ": {"at 6° from [1−10]": 3.0, "at 4° from [110]": 3.7, "along c": 7.2}, "hole_density_of_states_mass_mₑ": 4.1, "effective_density_of_valence_states_at_300_K_per_cm3": 2.1e+20, "distance_to_the_next_valence_band_of_its_spin_eV": 0.01}, "ground_state": {"method": "r²SCAN+U", "program": "dft", "energy_above_hull_meV_per_atom": 5, "magnetic_order": "antiferromagnetic"}, "notes_on_the_results": {"notes": ["The magnetic cell is twice as large as the crystal's primitive cell. That folds the bands, so the next band can be the same one, brought from another wavevector.", "The remaining notes are on the crystal's structure and ground state.", "The crystal's structure is within 0.1 Å of space group P2_1/m.", "The crystal's relaxation began in space group P2_1/m with 20 atoms in the primitive cell, and didn't keep that symmetry."], "on_the_method": {"known_error": "We have no test on magnets or on bands as narrow as its holes', whose masses depend strongly on the functional and the U, and whose real carriers often hop as small polarons."}}, "run_times": {"this_property": ["r²SCAN+U single point with band energies, 6 runs (40 atoms, 90 k-points, spin-polarised): from 48 s (bands at 1 k-point) to 3.6 min (bands at 320 k-points) on 16 vCPUs (AMD EPYC), summing to 15 min.", "BoltzTraP2, band interpolation and Boltzmann transport (40 atoms, 16 bands, 595 irreducible k-points): 9 s on 4 vCPUs (AMD EPYC).", "Together these used 4.1 vCPU-hours."]}}